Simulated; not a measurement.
{"formula": "Pd8Au3", "space_group": "C2/m", "property": "Bader charges", "method": {"name": "r²SCAN, with Bader's analysis of the density", "program": "our DFT code", "known_error": "In our tests on over 100 crystals, our DFT code's and VASP's mean charges of an element differed by 0.01 e in the median, and by about 0.3 e at most, in perchlorates, where our DFT code's match a calculation with all the electrons."}, "notes": ["A Bader charge is not an oxidation state: in a salt it's usually smaller, and in an alloy it also counts how the atoms share the space.", "Our own script averages the atoms' charges, and gives any maximum of the density on a bond between two like atoms of a non-metal or metalloid to those atoms.", "Electrons between the atoms, as in an electride, count as an atom's unless the density has a maximum there.", "The values leave out spin–orbit coupling."], "caution": "The crystal's structure or ground state is in some doubt; see the notes after the results.", "values": {"mean_charges_e": {"Pd": 0.05, "Au": -0.15}, "mean_basin_volumes_Å3": {"Pd": 15.0, "Au": 17.2}}, "structure": {"cell": {"a": 8.882, "b": 3.953, "c": 10.154, "beta": 105.34}, "sites": [["Pd", "4i", 0.1812, 0, 0.2716], ["Pd", "4i", 0.2722, 0, 0.9092], ["Pd", "4i", 0.3629, 0, 0.5463], ["Pd", "4i", 0.4548, 0, 0.1814], ["Au", "2a", 0, 0, 0], ["Au", "4i", 0.0922, 0, 0.6377]], "relaxed_in": "r²SCAN", "starting_structure": "a calculated one from the Alexandria database"}, "ground_state": {"method": "r²SCAN", "program": "our DFT code", "energy_above_hull_meV_per_atom": 2, "magnetic_order": "ferromagnetic", "kind_of_order_is_decided_in_this_method": false}, "notes_on_the_results": {"notes": ["The remaining notes are on the crystal's structure and ground state.", "The magnetic order is undecided, since the lowest states are too close to rank with confidence. DFT often gives a metal weak moments that the real one lacks, so this one's may not be real."]}, "run_times": {"this_property": ["Our DFT code, r²SCAN single point with Bader charges (11 atoms, 540 k-points, spin-polarised): 72 s on 16 vCPUs (AMD EPYC)."]}}